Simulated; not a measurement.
{"property": "XPS core-level shifts at a defect", "host": "wurtzite GaN", "formula": "GaN", "space_group": "P6_3mc", "defect": "Ca on a site of Ga next to S on a site of N", "symbol": "Ca_Ga–S_N(0)", "charge": 0, "series": ["Core-level shifts of Ca in wurtzite GaN", "Core-level shifts of S in wurtzite GaN", "Core-level shifts of the host's atoms around a guest on a site of Ga next to S on a site of N in wurtzite GaN"], "method": "Every value is calculated by DFT, and not measured, in the plane-wave PAW program VASP 6.6.1. The cell has 156 sites, on a lattice from r²SCAN in our DFT code, with one mean-value k-point, a cutoff of 410 eV, a finer grid for the density than usual and the PAW files Ca_sv, Ga_d_GW, N and S_GW. The start is the lowest state of this charge in an earlier search of many sites, shapes and spins, in r²SCAN and HSE06. Its relaxation is in the meta-GGA r²SCAN, as a closed shell. That state's bonds, charges and core levels are used to choose at most three atoms, within 5.5 Å of the defect. On that structure, r²SCAN, the screened hybrid HSE06 and the GGA PBEsol give each one's binding energy as the difference of two total energies (ΔSCF), without and with a whole core hole. Its electron leaves the cell, the valence electrons relax, and the atoms and the other core electrons are held. The hole has no spin, and there is no spin–orbit coupling. Such an energy holds a constant of the PAW file, so only its shift is given, from a reference in the same supercell. Our own code aligns each cell with the perfect one by its far atoms' core levels, and takes out the potential of a charged defect's images, as Kumagai and Oba's point charges (Phys. Rev. B 89, 195205) in the crystal's calculated static permittivity. Bader charges are from critic2, with the smooth valence density summed in the whole density's basins, so they can differ from all-electron ones. The warm-ups start from neutral atoms' density, which in a charged cell draws a harmless warning from VASP's mixer (BRMIX).", "definitions": "A positive shift is to a higher binding energy. It's that between two peaks of one sample, with one Fermi level, in the limit of few defects. A defect that moves the Fermi level also moves all the peaks together, which isn't counted. A charged defect's own potential is counted, with no screening by free carriers or by a nearby defect of the other sign. The initial-state part is from the Kohn–Sham core level in the ground state, and the screening part is the rest, which is negative where the electrons screen the hole better than at the reference. The final state is the one that an SCF with a closed shell reached, and there are no satellites, widths or intensities. Few atoms lie beside a dilute defect, so a shift doesn't show that its peak could be seen. A small v is a vacancy.", "lab_check": "This method missed its lab check, whose mark was a mean miss of 25%. On 36 shifts of a host's atom with one or two known bonds changed, r²SCAN's mean miss was 0.63 eV, or 56% of the measured shifts' mean size (59% in HSE06 and 52% in PBEsol). Of the 34 that were measured at 0.3 eV or more, it gave 33 the right sign and 1 almost no shift, but it gave the smaller shift of Si–H in silicon the wrong sign. All are lines of O, C, Si, Ge or As, so no metal's line was checked, and none was measured at a lone defect in a bulk crystal. They are of the same bond at a surface, at an interface or in a film, where its strain, screening and charge differ. Our shift was too large in 13 of the 14 where our defect was charged (mostly O–H), and too small in 15 of the 22 where it was neutral. On 6 shifts between two forms of a guest, mostly in heavily doped or implanted samples, r²SCAN's mean miss was 2.55 eV (89%), with every sign right. Most of that miss is from two shifts in SiO₂ between forms of opposite charge, which it made about 2.5 times too large.", "known_error": "In our tests in r²SCAN, a cell about twice as large moved 35 shifts at 16 charged defects by a mean 0.02 eV (1.5% of their mean size) and at most 0.08, and 12 shifts at 6 neutral ones by a mean 0.04 eV (6%) and at most 0.15, at a deep defect in silicon. A cutoff of 600 eV with harder PAW files for the light elements moved 20 shifts by a mean 0.01 eV (0.7%). Like atoms' core levels in the perfect cells differ by up to 0.04 eV, and mostly by under 0.01, so a shift of under 0.1 eV means little. Searching 61 defects again, with three times the random moves, found a lower state at 7 of their 183 stable charges (4%).", "notes": ["In our tests on a few gas molecules, the frozen core of this PAW file for S made S 2p shifts about 6% larger than all-electron ΔSCF's in PySCF."], "lines": [{"line": "Ca 2p", "atom": "Ca1", "which": "the defect's own Ca", "neighbours_in_r²SCAN": "4 N at 2.19 to 2.56 Å and 1 S at 2.53 Å", "Bader_charge_in_r²SCAN_e": 1.4, "against": "the line of Ca_Ga(-1) in the same crystal", "shift_eV": {"r²SCAN": 0.28, "HSE06": 0.3, "PBEsol": 0.27}, "agreement_between_methods": "The three methods agree on the sign. They span 0.03 eV, or 11% of their mean size.", "parts_in_r²SCAN_eV": {"initial_state": 0.38, "screening": -0.1}, "alignment_and_images_included_in_r²SCAN_eV": 0.39, "reference_sites_in_r²SCAN": [{"neighbours": "4 N at 2.22 to 2.24 Å", "Bader_charge_e": 1.43}]}, {"line": "S 2p", "atom": "S2", "which": "the defect's own S", "neighbours_in_r²SCAN": "3 Ga at 2.23 Å and 1 Ca at 2.53 Å", "Bader_charge_in_r²SCAN_e": -1.07, "against": "the line of S_N(+1) in the same crystal", "shift_eV": {"r²SCAN": -0.77, "HSE06": -0.78, "PBEsol": -0.75}, "agreement_between_methods": "The three methods agree on the sign. They span 0.03 eV, or 4% of their mean size.", "parts_in_r²SCAN_eV": {"initial_state": -0.87, "screening": 0.1}, "alignment_and_images_included_in_r²SCAN_eV": -0.33, "reference_sites_in_r²SCAN": [{"neighbours": "4 Ga at 2.25 to 2.27 Å", "Bader_charge_e": -1.02}]}, {"line": "Ga 2p", "atom": "Ga7", "which": "the Ga whose bonds the defect changes most, or one of several such, which is on or near a site of its own, 2.2 Å from the nearest part of the defect", "neighbours_in_r²SCAN": "3 N at 1.91 to 1.93 Å and 1 S at 2.23 Å", "Bader_charge_in_r²SCAN_e": 1.55, "against": "the line of Ga in the perfect crystal", "shift_eV": {"r²SCAN": 0.37, "HSE06": 0.38, "PBEsol": 0.35}, "agreement_between_methods": "The three methods agree on the sign. They span 0.03 eV, or 8% of their mean size.", "parts_in_r²SCAN_eV": {"initial_state": 0.48, "screening": -0.11}, "alignment_and_images_included_in_r²SCAN_eV": 0.08, "reference_sites_in_r²SCAN": [{"neighbours": "4 N at 1.95 Å", "Bader_charge_e": 1.61}]}], "structure_in_r²SCAN": {"shape": "One Ca lies 0.57 Å from a 4-fold site of Ga, with 4 N at 2.19 to 2.56 Å and 1 S at 2.53 Å. One S lies on a 4-fold site of N, with 3 Ga at 2.23 Å and 1 Ca at 2.53 Å. Those two atoms are 2.53 Å apart.", "largest_force_eV_per_Å": 0.03, "triplet_above_the_closed_shell_at_this_structure_and_k_point_eV": 3.05, "nearest_and_most_shifted_atoms": {"columns": "atom, x, y and z (Å from the defect's middle), Bader charge (e), and initial-state shift (eV; Ca 2p, Ga 2p, N 1s and S 2p) from its own site in the perfect crystal, or for one of the defect's own atoms from its reference", "rows": ["Ca1 0.004 0.001 -1.263 +1.40 +0.38", "S2 -0.004 -0.001 1.264 -1.07 -0.87", "N3 1.898 -1.090 -1.452 -1.67 -1.14", "N4 0.004 2.187 -1.449 -1.67 -1.13", "N5 -1.894 -1.084 -1.455 -1.67 -1.14", "Ga6 -1.833 -1.051 1.981 +1.55 +0.48", "Ga7 1.827 -1.052 1.981 +1.55 +0.48", "Ga8 0.000 2.110 1.983 +1.55 +0.48", "N9 0.007 0.006 -3.825 -1.63 +0.30", "Ga10 -1.692 -0.970 -3.348 +1.59 -0.06", "Ga11 1.701 -0.977 -3.344 +1.59 -0.05", "Ga12 0.009 1.965 -3.342 +1.59 -0.06", "Ga13 -0.005 -0.002 4.454 +1.63 +0.21", "N14 -1.629 -0.938 3.892 -1.61 +0.13", "N15 -0.006 1.872 3.894 -1.61 +0.13", "N16 1.626 -0.933 3.893 -1.61 +0.14"]}, "references": {"Ca_Ga(-1)": "One Ca lies on a 4-fold site of Ga, with 4 N at 2.22 to 2.24 Å.", "S_N(+1)": "One S lies on a 4-fold site of N, with 4 Ga at 2.25 to 2.27 Å."}, "primitive_cell_Å": ["3.1839 0.0000 0.0000", "-1.5920 2.7574 0.0000", "0.0000 0.0000 5.1846"], "supercell_matrix": [[3, -1, 1], [-2, -3, 2], [1, -2, -2]], "nearest_image_Å": 12.6}, "run_times": ["r²SCAN relaxation in VASP, with core levels and a triplet's single point, 3 runs (156 atoms): 1,052 to 1,252 s each on 16 vCPUs (AMD EPYC).", "r²SCAN relaxation of the perfect cell in VASP, with core levels (156 atoms): 701 s on 16 vCPUs (AMD EPYC).", "r²SCAN single point in VASP, and its Bader charges in critic2, 4 runs (156 atoms): 408 to 605 s each on 16 vCPUs (AMD EPYC, Intel Xeon).", "r²SCAN single points without a core hole and with each, in VASP, from a semilocal warm-up, 5 runs (156 atoms): 970 to 1,716 s each on 16 vCPUs (AMD EPYC).", "HSE06 single point without a core hole, in VASP, from a semilocal warm-up, 4 runs (156 atoms): 2,402 to 3,015 s each on 16 vCPUs (AMD EPYC, Intel Xeon).", "HSE06 single point with a core hole, in VASP, from a semilocal warm-up, 7 runs (156 atoms): 1,786 to 3,351 s each on 16 vCPUs (AMD EPYC, Intel Xeon).", "PBEsol single points without a core hole and with each, in VASP, from a semilocal warm-up, 5 runs (156 atoms): 424 to 1,033 s each on 16 vCPUs (AMD EPYC).", "PBEsol single point without a core hole, in VASP, from a semilocal warm-up (156 atoms): 181 s on 16 vCPUs (Intel Xeon)."]}